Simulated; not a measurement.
{"formula": "MnTiSb2O8", "space_group": "Cmmm", "property": "Bader charges", "method": {"name": "r²SCAN+U (U = 1.7 eV on Mn and 1.4 eV on Ti), with Bader's analysis of the density", "program": "our DFT code", "known_error": "In our tests on over 100 crystals, our DFT code's and VASP's mean charges of an element differed by 0.01 e in the median, and by about 0.3 e at most, in perchlorates, where our DFT code's match a calculation with all the electrons."}, "notes": ["A Bader charge is not an oxidation state: in a salt it's usually smaller, and in an alloy it also counts how the atoms share the space.", "Our own script averages the atoms' charges, and gives any maximum of the density on a bond between two like atoms of a non-metal or metalloid to those atoms.", "The values leave out spin–orbit coupling.", "The remaining notes are on the crystal's structure and ground state.", "In our tests on oxides of divalent Mn or Ni, the gap in r²SCAN with a U was mostly too narrow, by up to 1.8 eV.", "r²SCAN+U can choose the wrong magnetic order, or give one to a crystal that really has none."], "structure": {"cell": {"a": 6.527, "b": 6.781, "c": 6.213}, "sites": [["Mn", "2a", 0, 0, 0], ["Ti", "2d", 0, 0, 0.5], ["Sb", "4l", 0, 0.5, 0.2507], ["O", "4i", 0, 0.3141, 0], ["O", "4j", 0, 0.3044, 0.5], ["O", "8o", 0.2008, 0, 0.2716]], "relaxed_in": "r²SCAN+U (U = 1.7 eV on Mn and 1.4 eV on Ti)", "starting_structure": "a calculated one from the Alexandria database"}, "values": {"mean_charges_e": {"Mn": 1.61, "Ti": 2.43, "Sb": 3.07, "O": -1.27}, "mean_basin_volumes_Å3": {"Mn": 9.4, "Ti": 6.9, "Sb": 9.2, "O": 12.9}}, "ground_state": {"method": "r²SCAN+U", "program": "our DFT code", "energy_above_hull_meV_per_atom": 23, "magnetic_order": "antiferromagnetic"}, "run_times": {"this_property": ["Our DFT code, r²SCAN+U single point with Bader charges (24 atoms, 128 k-points, spin-polarised): 30 s on 16 vCPUs (AMD EPYC)."]}}